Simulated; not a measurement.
{"subject": "Segregation of Cu in place of Al to the Σ3 (111)[1-10] symmetric tilt boundary of RhAl (CsCl type)", "series": ["Guests in place of Al at the Σ3 (111)[1-10] symmetric tilt boundary of RhAl (CsCl type), in which the guest changes", "Cu in place of Al at the grain boundaries of RhAl (CsCl type), in which the boundary changes"], "method": "Plane-wave PAW r²SCAN, at a cutoff of 450 eV, with no spin–orbit coupling, zero-point energy or entropy. The periodic cell has 112 sites and one guest for every 0.61 nm² of the boundary, 8.4 Å from its images. Its size is fixed, and its second boundary, whose atoms are held, is 12.4 Å away. The learned potential PET-MAD proposed forms at the boundary from 24 starts. r²SCAN relaxed 2 of those forms, mostly the likeliest to be lowest. The perfect crystal, in a cell of 128 sites, was searched likewise. Throughout, the perfect crystal included, the guest replaces one Al atom. It may prefer another sort of site, which isn't compared here. A guest beside a vacancy wasn't tried, and a large one may lie lower there. Relaxations ran to 0.015 eV/Å, looser than the program's default, on 6 k-points with a Gaussian smearing of 0.25 eV. Each energy is a single point on 39 k-points, at a smearing of 0.15 eV, with a search for lower electronic states, extrapolated to no smearing. In those the program solves a few k-points and interpolates to the rest, which isn't its default, and the search's trials take a coarser mesh. The other cells' meshes are about as dense. The other methods are such single points on r²SCAN's lowest structures, scaled to their own volume of RhAl: PBEsol (360 eV, lengths × 0.9977) and RPBE (360 eV, lengths × 1.0142). Neighbours are an element's atoms up to 1.25 times as far as its nearest. A Bader charge is left out where the program warned that the basins are ill-defined. A segregation energy is a form's energy less that of the guest's lowest form in the perfect crystal, so a negative one means that the boundary binds it. Whether the guest would dissolve or precipitate isn't tested.", "known_errors": "In our tests on 6 cases in conducting compounds, twice the area moved the lowest segregation energy by 0.03 eV on average (3% of the mean size, and at most 0.05 eV), and the change in the work of separation by 0.02 eV on average (2% of the mean size, and at most 0.03 eV). Harder searches on other potentials found a form over 0.05 eV lower, in the bulk or at the boundary, in 1 of 20 random cases, and on the faces in 1 of 20. The wider cells were of NiAl, RuAl and TiN, the searches were in those, ZrN and TaN, and neither had a silicide or an antisite.", "lab_check": "Too few measurements could be compared to pass or fail our segregation energies in conducting compounds. Against the only one, a loosely measured free energy in NiAl, r²SCAN bound the guest too strongly, by 438% of the measured size.", "clean_boundary": {"method": "r²SCAN", "crystal": "CsCl type", "sigma": 3, "disorientation_deg": 60.0, "energy_J_m2": 1.667, "excess_volume_A": 0.4, "work_of_separation_J_m2": 3.26, "roomiest_hole_radius_A": 2.08, "roomiest_hole_radius_in_the_bulk_A": 1.67, "repeat_in_coincidence_cells": 1, "found_by": "A search of 989 trials on interatomic potentials, ranked by the learned PET-MAD, varied the grains' slide, the boundary's number of atoms and its repeat, at the crystal's composition. r²SCAN relaxed the lowest candidates, and this is the lowest of those that ended soundly, or the simplest that ties with it."}, "in_the_perfect_crystal": [{"form": "in place of Al", "r²SCAN": {"site_without_the_guest": {"neighbours": "8 Rh at a mean 2.58 Å and 6 Al at a mean 2.98 Å", "Voronoi_volume_A3": 13.2}, "guest_to_neighbours_A": {"Rh": [2.61, 2.61, 2.61, 2.61, 2.61, 2.61, 2.61, 2.61], "Al": [2.94, 2.94, 2.94, 2.94, 2.94, 2.94]}, "guest_Voronoi_volume_A3": 13.4, "largest_move_of_the_host_A": 0.04, "guest_Bader_charge_e": 0.13}}], "at_the_boundary": [{"form": "in place of Al, 1.2 Å from the plane (the roomiest site)", "such_places_per_nm2": 13.02, "r²SCAN": {"site_without_the_guest": {"neighbours": "4 Al at a mean 2.75 Å and 7 Rh at a mean 2.60 Å", "Voronoi_volume_A3": 13.6}, "guest_to_neighbours_A": {"Al": [2.25], "Rh": [2.53, 2.57, 2.57, 2.57, 2.79, 2.79, 2.79]}, "guest_Voronoi_volume_A3": 13.7, "largest_move_of_the_host_A": 0.13, "segregation_energy_eV": -0.24}}, {"form": "in place of Al, 2.7 Å from the plane (the tightest site)", "such_places_per_nm2": 13.02, "r²SCAN": {"site_without_the_guest": {"neighbours": "8 Rh at a mean 2.61 Å and 6 Al at a mean 2.93 Å", "Voronoi_volume_A3": 13.3}, "guest_to_neighbours_A": {"Rh": [2.59, 2.59, 2.59, 2.66, 2.66, 2.66, 2.69, 2.73], "Al": [2.77, 2.77, 2.77, 2.98, 2.98, 2.99]}, "guest_Voronoi_volume_A3": 13.5, "largest_move_of_the_host_A": 0.07, "segregation_energy_eV": 0.15}}], "lowest_form": {"segregation_energy_eV": {"r²SCAN": -0.24, "PBEsol": -0.25, "RPBE": -0.21}, "agreement": "The methods agree on the sign. In r²SCAN, PBEsol and RPBE the boundary binds the guest. They span 0.04 eV, or 16% of the largest."}, "cohesion": {"method": "The cell is parted at a weak cut, though not the weakest, by 13 Å of vacuum, with a dipole correction, and relaxed. The change in the work of separation is the guest's energy on the faces less that in its lowest form at the boundary (Rice and Wang's measure), so a positive one strengthens it and a negative one embrittles it. This is ideal brittle parting, with no plasticity, and it matters only as far as the guest gathers there. r²SCAN relaxed 2 of the potential's forms on the faces.", "lab_check": "Too few measurements could be compared to pass or fail our changes to cohesion in conducting compounds. r²SCAN had the right sign for 0 of 2 guests that mechanical tests find to strengthen NiAl's boundaries, or for 2 of 2 with the guest left where the cut finds it. No other compound was checked.", "doubts": ["Some of these results are doubtful; see the notes after them."], "with_the_guest_in_its_lowest_form_on_or_just_under_either_face": {"form": "in place of Al, 1.5 Å beneath the outermost plane of a face that ends in Al", "r²SCAN": {"site_without_the_guest": {"neighbours": "7 Rh at a mean 2.61 Å and 6 Al at a mean 2.96 Å", "Voronoi_volume_A3": 14.9}, "guest_to_neighbours_A": {"Rh": [2.55, 2.55, 2.55, 2.68, 2.68, 2.68, 2.76], "Al": [2.72, 2.72, 2.72, 3.05, 3.05, 3.05]}, "guest_Voronoi_volume_A3": 14.6, "largest_move_of_the_host_A": 0.12, "guest_Bader_charge_e": 0.06, "change_in_work_function_eV": -0.13, "segregation_energy_eV": 0.37}, "change_in_work_of_separation_eV_per_guest": {"r²SCAN": 0.61, "PBEsol": 0.6, "RPBE": 0.36}, "at_this_coverage": {"r²SCAN": {"J_m2": 0.16, "percent_of_the_clean_work": 4.9}}, "agreement": "The methods agree on the sign. In r²SCAN, PBEsol and RPBE it raises the work of this parting, which may not be the easiest. They span 0.25 eV, or 41% of the largest.", "on_another_form": "In RPBE the change is that of another of r²SCAN's forms there, which lies lower in that method."}, "with_the_guest_left_where_that_cut_finds_it": {"form": "in place of Al, in the outermost plane of a face that ends in Al", "r²SCAN": {"site_without_the_guest": {"neighbours": "4 Rh at a mean 2.57 Å and 3 Al at a mean 2.86 Å"}, "guest_to_neighbours_A": {"Rh": [2.56, 2.61, 2.61, 2.61], "Al": [2.84, 2.84, 2.84]}, "largest_move_of_the_host_A": 0.03, "guest_Bader_charge_e": 0.07, "change_in_work_function_eV": -0.18, "segregation_energy_eV": 0.42}, "change_in_work_of_separation_eV_per_guest": {"r²SCAN": 0.66, "PBEsol": 0.7, "RPBE": 0.36}, "at_this_coverage": {"r²SCAN": {"J_m2": 0.17, "percent_of_the_clean_work": 5.3}}, "agreement": "The methods agree on the sign. In r²SCAN, PBEsol and RPBE it raises the work of this parting, which isn't the easiest. They span 0.34 eV, or 49% of the largest."}, "notes_on_the_results": {"doubts": ["So its faces are metastable, and the value of a guest that disturbs them is unsure by up to about 0.3 eV."]}}, "structure": {"about": "The lowest form at the boundary, relaxed in r²SCAN, in Å, from the guest outwards. The boundary is normal to z.", "cell": [[8.425, 0.0, 0.0], [4.212, 7.296, 0.0], [0.0, 0.0, 24.867]], "atoms": "Cu 0.00 0.00 0.00; Al 0.00 0.00 2.25; Rh 0.00 0.00 -2.53; Rh -2.13 1.23 -0.76; Rh 2.13 1.23 -0.76; Rh 0.00 -2.45 -0.76; Rh 2.18 -1.26 1.19; Rh -2.18 -1.26 1.19; Rh 0.00 2.52 1.19; Al 0.00 2.39 -1.51; Al -2.07 -1.20 -1.51; Al 2.07 -1.20 -1.51; Rh 2.10 1.21 3.07; Rh -2.10 1.21 3.07; Rh 0.00 -2.43 3.07; Al -2.10 1.21 -3.30; Al 0.00 -2.43 -3.30; Al 2.11 1.21 -3.30; Al -2.10 3.65 -0.06; Al 2.10 3.65 -0.06; Al -4.21 0.00 -0.06; Al 0.00 2.42 3.85; Al 2.10 -1.21 3.85; Al -2.10 -1.21 3.85; Rh 0.00 0.00 4.79; Al 2.10 3.65 2.37; Al -2.10 3.65 2.37; Al -4.21 -0.01 2.37; Rh -2.11 -1.22 -4.20; Rh 0.00 2.44 -4.20; Rh 2.11 -1.22 -4.20; Rh -4.21 -0.01 -2.52; Rh -2.11 -3.65 -2.52; Rh -4.21 -2.43 -0.78; Rh 4.21 2.44 1.18; Al 0.00 0.00 -5.04; Al 4.21 2.43 -1.54; Rh -4.21 -2.43 3.10; Al -4.21 -2.43 -3.31; Al 2.10 1.21 5.62; Al -2.10 1.21 5.62; Al 0.00 -2.43 5.62; Al 4.21 2.43 3.85; Rh 0.00 -2.43 -5.91; Rh -2.11 1.22 -5.91; Rh 2.11 1.22 -5.91; Rh 2.11 3.65 4.83; Rh -2.11 3.65 4.83; Rh -4.21 0.00 4.83; Rh 4.21 2.43 -4.19; Al -2.11 -3.65 -5.05; Al -4.21 0.00 -5.05; Rh 0.00 2.43 6.51; Rh -2.10 -1.22 6.51; Rh 2.10 -1.22 6.51; Al -2.10 -1.21 -6.79; Al 2.11 -1.21 -6.79; Al 0.00 2.43 -6.79; Al 0.00 0.00 7.35; Al -4.21 -2.43 5.63; Rh 0.00 0.00 -7.59; Rh -4.21 -2.43 -5.92; Rh -6.31 -3.65 -2.52; Rh 4.21 2.43 6.51; Al 4.21 2.43 -6.79; Al -2.11 3.65 7.37; Al 2.11 3.65 7.37; Al 4.21 0.00 7.37; Rh 0.00 -2.43 8.22; Rh -2.10 1.22 8.22; Rh 2.11 1.22 8.22; Rh -2.10 -3.65 -7.60; Rh -4.21 0.00 -7.60; Al -6.32 -3.65 -5.05; Al 0.00 -2.43 -8.56; Al -2.10 1.22 -8.56; Al 2.11 1.22 -8.56; Al -2.10 -1.21 9.10; Al 2.11 -1.21 9.10; Al 0.00 2.43 9.10; Rh -4.21 -2.43 8.22; Rh -2.10 -1.21 -9.34; Rh 2.11 -1.21 -9.34; Rh 0.00 2.43 -9.34; Al -4.21 -2.43 -8.56; Rh 0.00 0.00 9.91; Al 0.00 0.00 -10.05; Al 4.21 2.43 9.10; Rh -6.32 -3.65 -7.60; Rh 4.21 2.43 -9.34; Rh -2.10 -3.65 9.91; Rh -4.21 0.00 9.91; Al -2.10 -3.65 -10.05; Al -4.21 0.00 -10.05; Al 0.00 -2.43 10.88; Al -2.10 1.22 10.88; Al 2.11 1.22 10.88; Rh 0.00 -2.43 -11.28; Rh -2.10 1.22 -11.28; Rh 2.11 1.22 -11.28; Rh -2.10 -1.21 11.66; Rh 2.11 -1.21 11.66; Rh 0.00 2.43 11.66; Al -4.21 -2.43 10.88; Rh -4.21 -2.43 -11.28; Rh -6.32 -3.65 9.91; Al 0.00 0.00 12.37; Al -6.32 -3.65 -10.05; Rh 4.21 2.43 11.66; Al -2.10 -3.65 12.37; Al -4.21 0.00 12.37; Al -6.32 -3.65 12.37"}, "run_times": ["relaxations with the learned potential PET-MAD, which propose the guest's sites, 3 runs (112 to 128 atoms): 47 to 99 s each on 16 vCPUs (AMD EPYC, Intel Xeon).", "r²SCAN relaxation, 10 runs (112 to 128 atoms): 104 to 579 s each on 8 vCPUs (AMD EPYC, Intel Xeon).", "r²SCAN single point, with a search for lower electronic states, in the DFT code (128 atoms): 32 s on one H100.", "r²SCAN single point, with a search for lower electronic states, in the DFT code, 3 runs (112 to 128 atoms): 186 to 1,317 s each on 16 vCPUs (AMD EPYC, Intel Xeon).", "PBEsol stresses of the perfect crystal, for its lattice, in the DFT code (2 atoms): 10 s on 16 vCPUs (AMD EPYC).", "PBEsol single point, with a search for lower electronic states, in the DFT code (128 atoms): 61 s on 16 vCPUs (AMD EPYC).", "PBEsol single point, with a search for lower electronic states, in the DFT code (128 atoms): 21 s on one H100.", "RPBE stresses of the perfect crystal, for its lattice, in the DFT code (2 atoms): 8 s on 16 vCPUs (AMD EPYC).", "RPBE single point, with a search for lower electronic states, in the DFT code (128 atoms): 70 s on 16 vCPUs (AMD EPYC).", "RPBE single point, with a search for lower electronic states, in the DFT code (128 atoms): 17 s on one H200.", "r²SCAN single point, with a search for lower electronic states, in the DFT code, 3 runs (112 atoms): 775 to 1,264 s each on 8 vCPUs (Intel Xeon).", "PBEsol single point, with a search for lower electronic states, in the DFT code, 5 runs (112 atoms): 215 to 921 s each on 8 vCPUs (AMD EPYC, Intel Xeon).", "RPBE single point, with a search for lower electronic states, in the DFT code, 5 runs (112 atoms): 357 to 881 s each on 8 vCPUs (AMD EPYC, Intel Xeon).", "r²SCAN single point, with a search for lower electronic states, in the DFT code (112 atoms): 47 s on one H200."]}